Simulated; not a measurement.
{"formula": "C14H13NO5", "space_group": "P-1", "property": "electric field gradients and quadrupole couplings", "method": {"name": "r²SCAN+rVV10", "program": "dft", "known_error": "In our tests on 74 crystals, 83 quadrupole couplings of various elements lay typically 10% from the measured ones, and within 25% four times in five, though small ones can be far off."}, "notes": ["The gradients are for atoms at rest. Vzz is the tensor's principal value of largest size. A coupling is the size of eQVzz/h, for the isotope's tabulated quadrupole moment Q (Stone, IAEA, INDC(NDS)-0833, 2021). A site's number counts its element's sites in the structure's order.", "Our tests had no ²H, and no ¹⁴N in a molecule. Where water or a CH₃, NH₃ or NH₄ group turns, a measured coupling is an average, and can be far smaller.", "The remaining notes are on the crystal's structure and ground state.", "In a crystal of molecules, the gap in r²SCAN+rVV10 was typically 35 to 45% narrower than by G₀W₀ in our tests."], "caution": "Some of these results are doubtful; see the notes after them.", "structure": {"cell": {"a": 6.89, "b": 8.633, "c": 10.363, "alpha": 100.77, "beta": 99.02, "gamma": 91.37}, "sites": [["C", "2i", 0.0143, 0.4789, 0.2399], ["C", "2i", 0.0508, 0.3917, 0.8322], ["C", "2i", 0.1284, 0.5598, 0.3771], ["C", "2i", 0.1514, 0.6232, 0.7405], ["C", "2i", 0.2389, 0.3554, 0.8598], ["C", "2i", 0.2938, 0.0188, 0.7093], ["C", "2i", 0.2988, 0.2144, 0.9226], ["C", "2i", 0.3007, 0.0119, 0.2302], ["C", "2i", 0.3397, 0.5903, 0.77], ["C", "2i", 0.3871, 0.9207, 0.6195], ["C", "2i", 0.3955, 0.456, 0.832], ["C", "2i", 0.4007, 0.1007, 0.8293], ["C", "2i", 0.3981, 0.9183, 0.1401], ["C", "2i", 0.4102, 0.09, 0.3498], ["H", "2i", 0.036, 0.6397, 0.4317], ["H", "2i", 0.0659, 0.6796, 0.1441], ["H", "2i", 0.0978, 0.2016, 0.0295], ["H", "2i", 0.1091, 0.7252, 0.6975], ["H", "2i", 0.1375, 0.0337, 0.6849], ["H", "2i", 0.1439, 0.0244, 0.2073], ["H", "2i", 0.1787, 0.4709, 0.4351], ["H", "2i", 0.2519, 0.4455, 0.1578], ["H", "2i", 0.2567, 0.6263, 0.3618], ["H", "2i", 0.307, 0.8568, 0.5257], ["H", "2i", 0.316, 0.8575, 0.0456], ["H", "2i", 0.4055, 0.2568, 1.0136], ["H", "2i", 0.4585, 0.6632, 0.7508], ["O", "2i", 0.1293, 0.162, 0.435], ["O", "2i", 0.1347, 0.1338, 0.9516], ["O", "2i", 0.1413, 0.3771, 0.1704], ["O", "2i", 0.4062, 0.2806, 0.5378], ["O", "2i", 0.4289, 0.5699, 0.1354], ["N", "2i", 0.309, 0.1845, 0.4471]], "relaxed_in": "r²SCAN+rVV10", "starting_structure": "a measured one from the Crystallography Open Database"}, "values": {"sites": {"C1": {"Vzz_1e21_V_per_m2": 3.19, "asymmetry": 0.08}, "C2": {"Vzz_1e21_V_per_m2": 3.88, "asymmetry": 0.31}, "C3": {"Vzz_1e21_V_per_m2": 1.4, "asymmetry": 0.12}, "C4": {"Vzz_1e21_V_per_m2": 4.24, "asymmetry": 0.33}, "C5": {"Vzz_1e21_V_per_m2": 2.28, "asymmetry": 0.64}, "C6": {"Vzz_1e21_V_per_m2": 3.02, "asymmetry": 0.09}, "C7": {"Vzz_1e21_V_per_m2": 2.86, "asymmetry": 0.35}, "C8": {"Vzz_1e21_V_per_m2": 3.38, "asymmetry": 0.28}, "C9": {"Vzz_1e21_V_per_m2": 2.47, "asymmetry": 0.61}, "C10": {"Vzz_1e21_V_per_m2": 3.01, "asymmetry": 0.28}, "C11": {"Vzz_1e21_V_per_m2": 4.74, "asymmetry": 0.31}, "C12": {"Vzz_1e21_V_per_m2": 3.36, "asymmetry": 0.28}, "C13": {"Vzz_1e21_V_per_m2": 3.09, "asymmetry": 0.04}, "C14": {"Vzz_1e21_V_per_m2": -3.02, "asymmetry": 0.75}, "H1": {"Vzz_1e21_V_per_m2": 2.71, "asymmetry": 0.03, "isotope": "2H", "quadrupole_coupling_size_MHz": 0.187, "highest_NQR_line_MHz": 0.142}, "H2": {"Vzz_1e21_V_per_m2": 2.77, "asymmetry": 0.04, "isotope": "2H", "quadrupole_coupling_size_MHz": 0.192, "highest_NQR_line_MHz": 0.146}, "H3": {"Vzz_1e21_V_per_m2": 3.62, "asymmetry": 0.15, "isotope": "2H", "quadrupole_coupling_size_MHz": 0.25, "highest_NQR_line_MHz": 0.197}, "H4": {"Vzz_1e21_V_per_m2": 2.79, "asymmetry": 0.03, "isotope": "2H", "quadrupole_coupling_size_MHz": 0.193, "highest_NQR_line_MHz": 0.146}, "H5": {"Vzz_1e21_V_per_m2": 2.83, "asymmetry": 0.06, "isotope": "2H", "quadrupole_coupling_size_MHz": 0.196, "highest_NQR_line_MHz": 0.15}, "H6": {"Vzz_1e21_V_per_m2": 2.84, "asymmetry": 0.03, "isotope": "2H", "quadrupole_coupling_size_MHz": 0.196, "highest_NQR_line_MHz": 0.149}, "H7": {"Vzz_1e21_V_per_m2": 2.8, "asymmetry": 0.03, "isotope": "2H", "quadrupole_coupling_size_MHz": 0.193, "highest_NQR_line_MHz": 0.146}, "H8": {"Vzz_1e21_V_per_m2": 2.88, "asymmetry": 0.2, "isotope": "2H", "quadrupole_coupling_size_MHz": 0.199, "highest_NQR_line_MHz": 0.159}, "H9": {"Vzz_1e21_V_per_m2": 2.74, "asymmetry": 0.04, "isotope": "2H", "quadrupole_coupling_size_MHz": 0.189, "highest_NQR_line_MHz": 0.144}, "H10": {"Vzz_1e21_V_per_m2": 2.87, "asymmetry": 0.04, "isotope": "2H", "quadrupole_coupling_size_MHz": 0.199, "highest_NQR_line_MHz": 0.151}, "H11": {"Vzz_1e21_V_per_m2": 2.86, "asymmetry": 0.07, "isotope": "2H", "quadrupole_coupling_size_MHz": 0.198, "highest_NQR_line_MHz": 0.152}, "H12": {"Vzz_1e21_V_per_m2": 2.6, "asymmetry": 0.04, "isotope": "2H", "quadrupole_coupling_size_MHz": 0.18, "highest_NQR_line_MHz": 0.137}, "H13": {"Vzz_1e21_V_per_m2": 2.83, "asymmetry": 0.06, "isotope": "2H", "quadrupole_coupling_size_MHz": 0.196, "highest_NQR_line_MHz": 0.15}, "O1": {"Vzz_1e21_V_per_m2": -22.0, "asymmetry": 0.7, "isotope": "17O", "quadrupole_coupling_size_MHz": 13.6, "highest_NQR_line_MHz": 3.79}, "O2": {"Vzz_1e21_V_per_m2": -17.4, "asymmetry": 0.9, "isotope": "17O", "quadrupole_coupling_size_MHz": 10.8, "highest_NQR_line_MHz": 2.9}, "O3": {"Vzz_1e21_V_per_m2": -16.5, "asymmetry": 0.94, "isotope": "17O", "quadrupole_coupling_size_MHz": 10.2, "highest_NQR_line_MHz": 2.72}, "O4": {"Vzz_1e21_V_per_m2": -22.4, "asymmetry": 0.64, "isotope": "17O", "quadrupole_coupling_size_MHz": 13.8, "highest_NQR_line_MHz": 3.89}, "O5": {"Vzz_1e21_V_per_m2": -16.1, "asymmetry": 0.03, "isotope": "17O", "quadrupole_coupling_size_MHz": 9.94, "highest_NQR_line_MHz": 2.98}, "N": {"Vzz_1e21_V_per_m2": -2.54, "asymmetry": 0.13, "Vzz_axis": "at 61° to its shortest bond (to O)", "isotope": "14N", "quadrupole_coupling_size_MHz": 1.25, "highest_NQR_line_MHz": 0.982}}}, "ground_state": {"method": "r²SCAN+rVV10", "program": "dft", "energy_above_hull_meV_per_atom": 333, "magnetic_order": "none"}, "notes_on_the_results": {"notes": ["By Löwdin's projections, N's p orbital along the axis of Vzz holds 1.13 electrons, and the two across it 1.06 each on average. These counts move charge from anions to cations, so they compare only between sites with like neighbours, and to about 0.03 electron. In our tests an imbalance of under 0.2 electron followed the gradient poorly.", "Where the asymmetry is near 1, Vzz's sign and axis say little.", "The remaining notes are on the crystal's structure and ground state.", "Its volume ends 5% smaller than in the measured structure from which it began. The calculation leaves out thermal and zero-point expansion."]}, "run_times": {"this_property": ["r²SCAN+rVV10 single point with electric field gradients (66 atoms, 72 k-points): 30 s on 16 vCPUs (AMD EPYC).", "r²SCAN+rVV10 single point (66 atoms, 72 k-points): 47 s on 16 vCPUs (AMD EPYC).", "Together these used 21 vCPU-minutes."]}}